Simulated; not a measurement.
{"material": "amorphous W₇₁Ni₂₉", "nominal_atomic_percent": {"Ni": 29.0, "W": 71.0}, "how_its_cells_were_made": "The learned potential PET-MAD-S 1.6 cooled 6 melts of about 100 atoms (starting temperature 2800 to 3000 K) at 22 to 68 K/ps, with its pressure corrected to DFT's, to 45% of their starting temperature, and then to 300 K in a few ps. VASP, in r²SCAN at one k-point, without spin, then relaxed each glass's atoms and volume at 0 K. So fast a quench leaves more disorder than a real glass has, and the composition may really crystallise or unmix.", "cell": "Number 2 of 5. One cell's values scatter about the glass's.", "atoms_in_the_cell": {"Ni": 29, "W": 71}, "structure": {"method": "A learned potential's quench, relaxed in r²SCAN by VASP.", "cubic_cell_side_angstrom": 11.353, "positions_angstrom": {"Ni": [[1.75, 1.45, 4.71], [0.87, 7.88, 0.5], [0.15, 6.8, 4.19], [4.66, 6.04, 0.66], [9.92, 7.79, 11.15], [2.47, 6.3, 3.71], [0.06, 0.27, 5.92], [10.66, 2.1, 4.3], [10.1, 9.89, 7.68], [2.1, 10.33, 5.05], [7.79, 10.77, 7.64], [10.07, 5.21, 7.99], [6.94, 0.69, 3.49], [7.56, 5.22, 3.59], [8.27, 9.45, 10.06], [2.32, 8.75, 10.24], [6.29, 10.88, 9.79], [9.35, 0.2, 9.72], [2.08, 3.26, 6.66], [0.1, 7.16, 9.35], [1.89, 7.98, 5.51], [9.21, 1.11, 2.62], [8.89, 6.34, 1.62], [5.73, 4.82, 10.34], [5.05, 1.09, 1.95], [3.4, 4.27, 4.9], [2.11, 11.14, 9.74], [4.82, 3.61, 1.36], [9.31, 1.24, 7.32]], "W": [[2.69, 0.42, 7.07], [7.3, 0.1, 0.75], [1.26, 9.54, 7.6], [0.97, 3.98, 3.92], [10.88, 7.34, 6.79], [4.3, 1.26, 9.44], [5.39, 0.07, 7.44], [8.45, 9.95, 3.35], [3.48, 3.91, 10.37], [4.06, 9.72, 8.93], [10.98, 9.23, 5.03], [4.52, 7.02, 9.59], [11.34, 11.1, 3.35], [9.81, 3.93, 2.33], [11.11, 2.9, 6.64], [7.98, 4.23, 9.67], [6.59, 8.56, 8.13], [5.7, 2.95, 3.65], [6.4, 10.18, 5.34], [6.3, 7.44, 4.94], [9.07, 7.23, 3.97], [8.27, 2.85, 4.25], [3.51, 8.21, 1.26], [9.99, 5.32, 10.9], [5.73, 8.81, 11.14], [6.01, 4.52, 5.74], [11.18, 9.61, 10.01], [1.86, 2.31, 9.01], [4.06, 8.58, 3.9], [3.69, 4.92, 7.99], [2.81, 11.08, 2.69], [4.26, 2.42, 6.25], [8.24, 6.2, 6.31], [9.01, 0.11, 5.23], [8.96, 7.4, 8.72], [2.58, 4.68, 1.62], [5.73, 3.22, 8.32], [6.41, 7.24, 2.19], [4.02, 6.53, 5.87], [6.37, 5.92, 8.04], [8.33, 3.61, 7.04], [2.34, 7.24, 8.03], [6.87, 1.59, 6.0], [0.16, 1.07, 10.84], [8.1, 8.8, 1.13], [0.68, 3.69, 11.29], [0.11, 0.52, 8.29], [0.48, 1.91, 1.98], [7.54, 1.58, 9.02], [0.19, 5.89, 1.8], [1.36, 5.54, 6.04], [4.14, 10.75, 0.12], [2.85, 1.73, 0.46], [6.09, 2.29, 11.14], [3.17, 2.51, 3.02], [2.19, 6.18, 10.74], [5.7, 9.99, 2.44], [9.92, 10.83, 0.81], [1.33, 10.36, 0.78], [4.01, 9.17, 6.44], [8.54, 8.86, 6.1], [4.48, 0.39, 4.54], [7.27, 4.5, 1.06], [9.06, 2.38, 0.29], [10.53, 8.52, 2.2], [1.59, 8.6, 3.03], [4.81, 5.58, 3.21], [7.37, 6.79, 10.7], [10.22, 2.81, 9.21], [0.96, 4.77, 8.78], [10.12, 4.8, 5.09]]}}, "density": {"method": "The volume that VASP's r²SCAN gave after the learned potential's quench.", "known_error": "Against 31 measured amorphous metals it was 3% high on average, and its root-mean-square error in a change was 9%.", "g_per_cm3": 16.7}, "resistivity": {"method": "Calculated by the Kubo–Greenwood formula, in r²SCAN without spin, by our plane-wave PAW DFT code, at 500 eV on a shifted 3×3×3 mesh. The formula's delta function is broadened to a half-width of 0.1 eV at 1/e of its height. The conductivity is averaged over the axes. The structure is VASP's relaxed one, with no thermal motion, so the temperature enters only by the Fermi function. Spin–orbit coupling, localisation beyond the cell, and a real sample's impurities, voids and surfaces are left out.", "known_error": "It narrowly missed our bar on 93 measured amorphous metals with under 40% of Mn, Fe and Co. It was about 10% low on average, and the root-mean-square error of the logarithm was 26% (32% among films), against 53% for one constant. By a split made afterwards, the 71 that are based on transition metals give 21% against 28%, with 83% of clearly different pairs in the right order, where our bar is 85%. All ten that measure over 300 µΩ cm came out at 0.4 to 0.7 of that. Only one of the 93 held nitrogen, and none was a boride or phosphide of an early transition metal.", "at_300_k_microohm_cm": 125.0, "at_other_broadenings_microohm_cm": {"0.05 eV": 131.0, "0.2 eV": 125.0, "0.4 eV": 127.0}, "notes_on_the_results": {"cautions": ["Among the checked alloys that were calculated at 100 to 200 µΩ cm, one constant did as well as this method (22%), so a small difference from another such alloy may not be real."]}}, "density_of_states": {"method": "Our sums over the same levels, in r²SCAN without spin, by our plane-wave PAW DFT code, each broadened by exp(−x²/s²) with s = 0.15 eV, and counting both spins.", "known_error": "It wasn't checked against measurements. A measured Sommerfeld coefficient is larger than the bare one, by the electrons' coupling to vibrations and spins.", "at_the_fermi_level_per_ev_and_atom": 0.79}, "run_times": ["r²SCAN ground state and Kubo–Greenwood sums in our DFT code (100 atoms): 301 s on 16 vCPUs (AMD EPYC)."]}